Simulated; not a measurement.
{"formula": "La5Co2Sn", "space_group": "I4/mcm", "property": "orbital make-up of the electronic states", "method": {"name": "r²SCAN, with Löwdin's projections of the states", "program": "our DFT code", "known_error": "In our tests on 61 crystals, our DFT code and VASP agreed within 0.05 eV on a centre and 1 point on a share nine times in ten, but another choice of orbitals often changes a share by 10 to 60% of itself, and typically moves a centre by 0.1 eV, or by 0.3 for an early metal's d and 0.7 for a metal's p."}, "notes": ["Our DFT code projects the states on free atoms' orbitals, made orthogonal by Löwdin's method, and our own script averages over energy, so counts and shares are approximate.", "A shell's centre is the mean energy of the middle 80% of its filled states, over all its element's atoms, and its marks are the means around their 10% and 90% points. Its count includes its share of the bonds, so a formally empty shell has one too.", "Energies are from the Fermi level, and states are counted down to −12 eV, or −17 for La 5d, Sn 5s and Sn 5p. A shell may have gaps between its marks, so its centre is a mean and needn't be a level. Weight in a distant band can pull a mark far out, and the centre too.", "Densities of states are of both spins, and are converged to about 5%, except beside narrow peaks and in dips. Those at the Fermi level are averaged over about 0.1 eV, so beside a steep edge they take in its tail.", "The rest of the states lies in shells that aren't named, such as most elements' outer s, or in no orbital, as between the atoms. Most metals' empty p shells aren't projected on, so their neighbours' counts and shares take in part of that weight.", "The d shell of La is wide enough to take in part of the neighbours' states, so its weight in the filled states and at the Fermi level can be too high.", "The f shell of La is empty in the free atom, so its count is mixed in from other states, and its weight in the filled states and at the Fermi level depends much on the projection.", "These states are calculated without spin–orbit coupling, which would split Sn 5p.", "The remaining notes are on the crystal's structure and ground state.", "r²SCAN puts the magnetic metals Cr, Fe and Co too low in energy beside many of their compounds, so one that has been made can seem unstable, most of all where that element is among its competing phases.", "r²SCAN can give a metal moments that are too large, or that the real one lacks, and can choose the wrong order."], "structure": {"cell": {"a": 8.064, "c": 13.96}, "sites": [["La", "4c", 0, 0, 0], ["La", "16l", 0.1584, 0.6584, 0.1332], ["Co", "8h", 0.3584, 0.8584, 0], ["Sn", "4a", 0, 0, 0.25]], "relaxed_in": "r²SCAN", "starting_structure": "a calculated one from the Alexandria database"}, "values": {"filled_shells": {"La 5d": {"electrons_per_atom": 2.3, "centre_eV": -1.59, "lower_mark_eV": -3.6, "upper_mark_eV": -0.4}, "La 4f": {"electrons_per_atom": 0.2, "centre_eV": -1.1, "lower_mark_eV": -2.4, "upper_mark_eV": -0.2}, "Co 3d": {"electrons_per_atom": 7.8, "centre_eV": -1.7, "lower_mark_eV": -2.5, "upper_mark_eV": -0.8}, "Sn 5s": {"electrons_per_atom": 1.4, "centre_eV": -7.1, "lower_mark_eV": -7.3, "upper_mark_eV": -6.2}, "Sn 5p": {"electrons_per_atom": 3.0, "centre_eV": -1.7, "lower_mark_eV": -2.7, "upper_mark_eV": -0.6}}, "states_at_the_fermi_level_per_eV_per_atom": 0.64, "mean_states_per_eV_per_atom_in_ranges_from_the_fermi_level": {"−1.5 to 0 eV": 1.3, "−0.3 to 0 eV": 0.62, "0 to 0.3 eV": 0.83, "0 to 1.5 eV": 1.35}, "shares_at_the_fermi_level_percent": {"La 5d": 56, "Co 3d": 15, "La 4f": 7, "Sn 5p": 5, "Sn 5s": 1, "the rest": 16}, "states_at_the_fermi_level_per_eV_per_atom_of_its_element": {"La 5d": 0.57, "La 4f": 0.075, "Co 3d": 0.39, "Sn 5s": 0.026, "Sn 5p": 0.24}}, "ground_state": {"method": "r²SCAN", "program": "our DFT code", "energy_above_hull_meV_per_atom": 73, "magnetic_order": "antiferromagnetic"}, "notes_on_the_results": {"notes": ["Within 1.5 eV of the Fermi level the density of states, per eV and atom and averaged over about 0.1 eV, is highest (1.96) at −1.05 eV. It stays above half of that from −2.68 to −0.38 eV, which reaches beyond those 1.5 eV. Within 1.5 eV of the Fermi level it is lowest (0.58) at −0.15 eV."]}, "run_times": {"this_property": ["Our DFT code, r²SCAN single point with density of states (32 atoms, 75 k-points, 320-point k-mesh for the density of states, spin-polarised): 3.8 min on 16 vCPUs (AMD EPYC)."]}}